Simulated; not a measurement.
{"formula": "ScAs3O9", "space_group": "Cc", "property": "Pockels effect", "method": {"name": "r²SCAN perturbation theory for χ⁽²⁾, the Raman tensors, the Born charges and the vibrations at Γ, in a clamped cell at 0 K and at low optical frequency", "program": "The DFT code, with our own scripts for combining those by Veithen, Gonze and Ghosez's formula", "known_error": "In our tests on ten bulk crystals with gaps over 1.5 eV in r²SCAN, a main entry was typically 16% from the measured one and 0.6 to 1.3 times it, but three or four times off against films of AlN and GaN, and other entries were rougher."}, "notes": ["r is in Voigt's notation, with x along a, y along b and z normal to both. Symmetry gives the entries that aren't listed, and all change sign in the inverted crystal.", "Each largest value is over all polarisations of the light and directions of the field. The field's sense, which isn't given, is the one that makes r positive, and its parts' signs follow that.", "A field E changes the refractive index n by −n³rE/2.", "The electrons' and the ions' parts are given for the six largest entries only.", "The remaining notes are on the crystal's structure and ground state.", "The gap in r²SCAN is typically 20 to 30% too narrow, by our tests."], "structure": {"cell": {"a": 14.098, "b": 6.803, "c": 10.083, "beta": 127.53}, "sites": [["Sc", "4a", 0, 0.2323, 0], ["As", "4a", 0.1373, 0.107, 0.8233], ["As", "4a", 0.2382, 0.4435, 0.7203], ["As", "4a", 0.3606, 0.0791, 0.6731], ["O", "4a", 0.0259, 0.1107, 0.8338], ["O", "4a", 0.1296, 0.0526, 0.1952], ["O", "4a", 0.1483, 0.3425, 0.7673], ["O", "4a", 0.1521, 0.3935, 0.0761], ["O", "4a", 0.2519, 0.2579, 0.6124], ["O", "4a", 0.2784, 0.0954, 0.0162], ["O", "4a", 0.3664, 0.488, 0.3941], ["O", "4a", 0.4019, 0.0255, 0.3474], ["O", "4a", 0.4621, 0.1721, 0.6605]], "relaxed_in": "r²SCAN", "starting_structure": "a calculated one from the Alexandria database"}, "values": {"largest_r_pm_per_V": 2.07, "largest_n3r_pm_per_V": 10.8, "largest_n3r_over_the_permittivity_along_the_field_pm_per_V": 1.43, "of_the_largest_r": {"light_polarised": "at θ = 59° from z and φ = 97° from x", "field": "at θ = 57° from z and φ = 78° from x", "electrons_part_pm_per_V": 0.94, "ions_part_pm_per_V": 1.13, "clamped_permittivity_along_the_field": 7.77, "vibrations_that_give_most": [{"frequency_cm-1": 258, "part_pm_per_V": 0.45, "kinetic_energy": "61% on O, 26% on Sc and 12% on As"}]}, "of_the_largest_n3r_over_the_permittivity": {"light_polarised": "at θ = 75° from z and φ = 94° from x", "field": "at θ = 28° from z and φ = 58° from x", "refractive_index": 1.735, "r_pm_per_V": 1.99, "electrons_part_pm_per_V": 0.87, "ions_part_pm_per_V": 1.12, "clamped_permittivity_along_the_field": 7.26, "vibrations_that_give_most": [{"frequency_cm-1": 297, "part_pm_per_V": 0.58, "kinetic_energy": "74% on O, 15% on As and 11% on Sc"}, {"frequency_cm-1": 250, "part_pm_per_V": 0.5, "kinetic_energy": "53% on O, 24% on Sc and 23% on As"}]}, "r_pm_per_V": {"r42": 1.89, "r23": 1.87, "r11": 1.16, "r33": -0.87, "r13": -0.74, "r21": 0.52, "r51": -0.41, "r31": -0.23, "r53": -0.22, "r62": -0.22}, "electrons_parts_pm_per_V": {"r42": 0.89, "r23": 0.88, "r11": 0.53, "r33": -0.36, "r13": -0.23, "r21": -0.11}, "ions_parts_pm_per_V": {"r42": 1.0, "r23": 0.98, "r11": 0.63, "r33": -0.51, "r13": -0.5, "r21": 0.63}, "refractive_indices_for_light_polarised": {"at θ = 20° from z and φ = 0° from x": 1.72, "along b": 1.735, "at θ = 70° from z and φ = 180° from x": 1.75}}, "ground_state": {"method": "r²SCAN", "program": "dft", "energy_above_hull_meV_per_atom": 20, "magnetic_order": "none"}, "notes_on_the_results": {"notes": ["The electrons' response keeps r²SCAN's own gap, which is about 4.2 eV on its k-mesh, though a mesh can miss the band edges. The cell is clamped, as above its acoustic resonances, so the part that a piezoelectric strain adds is left out.", "The product n³r is largest for about the same light and field as r."]}, "run_times": {"this_property": ["r²SCAN DFPT Raman tensors and χ⁽²⁾ with their ground state (26 atoms, 18 k-points, further k-points of its own for the field's response): 2.0 min on 16 vCPUs (AMD EPYC).", "r²SCAN DFPT Γ-point phonons, permittivity and Born charges with their ground state (26 atoms, 30 k-points, further k-points of its own for the field's response): 1.7 min on 16 vCPUs (AMD EPYC).", "Together these used 58 vCPU-minutes."]}}